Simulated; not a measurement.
{"formula": "InTaO4", "space_group": "P2/c", "property": "relaxed structure and ground state", "method": {"name": "r²SCAN+D3", "program": "dft", "in_general": "The crystal is relaxed with density functional theory in a plane-wave PAW code, using r²SCAN+D3, with spin. That is r²SCAN, a meta-GGA functional, with the D3(BJ) correction for dispersion forces. DFT starts from a learned potential's guess (PET-MAD or PET-OMat) where that lies near the starting structure, and from the starting structure too where the guess goes far. A few collinear magnetic orders are tried wherever a moment survives, and the relaxation keeps the starting symmetry unless such an order lowers it. All this is at 0 K, for perfectly ordered crystals, without zero-point energy, spin–orbit coupling or a Hubbard U. D3 adds an attraction between pairs of atoms, whose strength goes by their elements and their numbers of neighbours. It is used with Becke–Johnson damping and without its three-body term. D4 has one, but its pair terms differ too, since they depend on charges and have other fitted numbers. In the binding between layers, chains or molecules, that difference outweighed the triples in about half of 38 crystals that we compared. For some elements the pairs' strength can change abruptly with the number of neighbours, which put steps of up to 75 meV per atom in the energies of their measured crystals as we scaled the cells. Such steps turned up with Cr, Mn, Fe, Co, Ni, Ge, Mo, Tc, Ru, Pd, In, Sn, W, Re, Tl and Pb, though seldom with some of them."}, "notes": ["The dispersion term of r²SCAN+D3 can change abruptly with an atom's number of neighbours. As we scaled measured crystals' cells, this put steps of up to 5 meV per atom in the energies of some with In. We didn't check this crystal or its elements' references for such a step. One could make its cell and energy wrong."], "structure": {"cell": {"a": 4.833, "b": 5.782, "c": 5.156, "beta": 91.3}, "sites": [["In", "2e", 0, 0.1777, 0.25], ["Ta", "2f", 0.5, 0.6738, 0.25], ["O", "4g", 0.2406, 0.1192, 0.5989], ["O", "4g", 0.2849, 0.3975, 0.063]], "relaxed_in": "r²SCAN+D3", "starting_structure": "a measured one from the Crystallography Open Database", "before_relaxation": {"space_group": "P2/c", "cell": {"a": 4.83, "b": 5.775, "c": 5.157, "beta": 91.43}, "sites": [["In", "2e", 0, 0.1784, 0.25], ["Ta", "2f", 0.5, 0.674, 0.25], ["O", "4g", 0.2398, 0.1191, 0.5986], ["O", "4g", 0.2848, 0.397, 0.0632]]}}, "values": {"volume_Å3_per_atom": 12.0, "density_g_per_cm3": 8.29, "formation_energy_eV_per_atom": -2.655, "band_gap_eV": 4.3, "least_direct_gap_eV": 4.48, "magnetic_order": "none"}, "measured": ["Measured at an unlisted temperature: a = 4.830 Å, b = 5.775 Å, c = 5.157 Å and β = 91.43° (Malingowski et al., Inorganic Chemistry, 2012; COD 4329321). The relaxed volume is 0.2% larger. In the measured cell, the relaxed fractional coordinates put every atom within 0.01 Å of its measured place."], "notes_on_the_results": {"notes": ["Relaxed InTaO₄: space group P2/c, 12 atoms in the primitive cell, 12.00 Å³ per atom, 8.29 g/cm³", "Neighbours: In has 6 O (2 at 2.12, 2 at 2.15 and 2 at 2.22 Å) [InO₆ octahedron, angles 79 to 106°]. Ta has 6 O (2 at 1.89, 2 at 1.98 and 2 at 2.13 Å) [TaO₆ octahedron, uneven bonds, angles 75 to 101°]. O1 has 1 Ta at 1.89 Å and 2 In at 2.15 and 2.22 Å. O2 has 2 Ta at 1.98 and 2.13 Å and 1 In at 2.12 Å. The shortest Ta–Ta distance is 3.27 Å, In–In 3.30 Å and In–Ta 3.60 Å.", "Formation energy: −2.655 eV per atom, from fcc In (space group Fm-3m, not its usual form), bcc Ta (space group Im-3m) and O₂ molecules.", "Magnetism: no moments survive from a start with parallel spins.", "Band gap (r²SCAN+D3): 4.30 eV, indirect, from a point near k = (0.32, 0, −0.25) to a point near k = (0.13, 0, 0.45). The least direct gap is 4.48 eV, at a point near k = (0.08, 0, 0.4). Here k is in the reciprocal axes of the conventional cell."]}, "run_times": {"this_calculation": ["r²SCAN+D3 single point, 2 runs (12 atoms): 9 s (256 k-points) and 14 s (72 k-points, spin-polarised) on 4 vCPUs (AMD EPYC).", "r²SCAN+D3 relaxation (12 atoms, 72 k-points, 5 steps): 16 s on 4 vCPUs (AMD EPYC).", "r²SCAN+D3 single point with band energies (12 atoms, 72 k-points, bands at 149 k-points): 9 s on 16 vCPUs (AMD EPYC).", "r²SCAN+D3 single point with band energies, 2 runs (12 atoms, 72 k-points): 5 s (bands at 20 k-points) and 9 s (bands at 21 k-points) on 4 vCPUs.", "s-dftd3, D3 dispersion energies at several volumes (12 atoms): 1 s on 4 vCPUs (AMD EPYC).", "Together these used 6.0 vCPU-minutes."]}}